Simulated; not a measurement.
{"formula": "SeO2", "space_group": "Pmc2_1", "property": "dielectric response", "method": {"name": "r²SCAN perturbation theory for the field, and r²SCAN+rVV10 finite displacements for the vibrations, at 0 K", "program": "dft", "known_error": "In our tests against measurements, in r²SCAN, electronic permittivities of main-group and closed-shell compounds were typically 4% too high (65 crystals), and static ones under 20 were 4% off (85, mostly measured at room temperature)."}, "notes": ["The indices and the reflectance, at normal incidence, hold well below the gap and above the vibrations, and the polarisability is by Clausius and Mossotti's relation. A single permittivity is a mean over directions, and the single index and the reflectance follow from the mean electronic permittivity. The principal indices are listed lowest first, and the birefringence is their spread.", "Tensors have x along a and y in the plane of a and b, and a Born tensor is that of the atom at its site's listed position, with a row for each direction of the field. An element's sites are numbered in the structure's order.", "The listed frequencies are harmonic, at Γ and transverse, with each degenerate set given once. Stability away from Γ wasn't calculated.", "The static permittivity is for a cell that keeps its shape, so it leaves out any part from a piezoelectric strain.", "The remaining notes are on the crystal's structure and ground state.", "The gap in r²SCAN+rVV10 is typically 20 to 30% too narrow, by our tests."], "structure": {"cell": {"a": 5.082, "b": 4.488, "c": 7.329}, "sites": [["Se", "2a", 0, 0.1265, 0], ["Se", "2b", 0.5, 0.2542, 0.3788], ["O", "2a", 0, 0.268, 0.205], ["O", "2b", 0.5, 0.3907, 0.9222], ["O", "4c", 0.2506, 0.1493, 0.5427]], "relaxed_in": "r²SCAN+rVV10", "starting_structure": "a calculated one from the Materials Project"}, "values": {"static_permittivity": 10.1, "electronic_permittivity": 3.98, "ionic_permittivity": 6.07, "refractive_index": 2.0, "principal_refractive_indices": [1.846, 1.968, 2.161], "birefringence": 0.316, "reflectance_below_the_gap": 0.111, "electronic_polarisability_Å3_per_formula_unit": 4.97, "static_permittivity_tensor": [[17.5, 0, 0], [0, 6.67, 0], [0, 0, 5.94]], "electronic_permittivity_tensor": [[4.67, 0, 0], [0, 3.87, 0], [0, 0, 3.41]], "born_charges_e": [{"site": "Se1", "mean": 3.5, "tensor": [[4.4, 0, 0], [0, 3.3, -0.04], [0, 1.3, 2.79]]}, {"site": "Se2", "mean": 3.57, "tensor": [[4.42, 0, 0], [0, 3.58, -0.85], [0, -0.34, 2.7]]}, {"site": "O1", "mean": -1.68, "tensor": [[-1.44, 0, 0], [0, -1.1, -0.66], [0, -0.13, -2.5]]}, {"site": "O2", "mean": -1.64, "tensor": [[-1.37, 0, 0], [0, -2.73, 0.59], [0, -0.15, -0.82]]}, {"site": "O3", "mean": -1.88, "tensor": [[-3.01, -1.53, 0.8], [-1.1, -1.53, 0.33], [0.59, 0.5, -1.08]]}], "infrared_active_frequencies_cm-1": [58, 99, 124, 145, 150, 166, 180, 195, 255, 263, 266, 267, 277, 311, 342, 357, 506, 521, 576, 594, 693, 705, 885, 917, 919, 927], "permittivity_that_each_adds": [0.02, 0.04, 0.04, 0.04, 0.7, 0.02, 0.18, 0.01, 0.12, 0.15, 2.55, 0.04, 0.13, 0.37, 0.03, 0.01, 0.92, 0.01, 0.11, 0.08, 0.11, 0.28, 0.06, 0.05, 0.0, 0.02], "other_optical_frequencies_cm-1": [47, 127, 191, 253, 291, 498, 514], "highest_polar_longitudinal_frequency_cm-1": 956}, "measured": ["Measured on SeO2 (P42/mbc): refractive index 1.76 (at 589 nm).", "Measured on SeO2 (P42/mbc): size of the birefringence 0.03 (at 589 nm)."], "ground_state": {"method": "r²SCAN+rVV10", "program": "dft", "energy_above_hull_meV_per_atom": 0, "magnetic_order": "none"}, "notes_on_the_results": {"notes": ["Of the 6.07 that the ions add to the mean permittivity, 2.55 comes from the vibration at 266 cm⁻¹ (kinetic energy 75% O and 25% Se), 0.92 from that at 506 cm⁻¹ (97% O) and 0.70 from that at 150 cm⁻¹ (98% O). The polar vibrations' mean frequency, weighted by what each adds and taken over inverse squares, is 254 cm⁻¹. That leaves out those under 124 cm⁻¹, which together add only 0.06.", "The lowest optical vibration's kinetic energy is 73% Se and 27% O, and the highest one's 85% O and 15% Se."]}, "run_times": {"this_property": ["r²SCAN+rVV10 finite-difference Γ-point phonons with their ground state (12 atoms, 72 k-points): 6.2 min on 16 vCPUs (AMD EPYC).", "r²SCAN DFPT permittivity and Born charges with their ground state (12 atoms, 72 k-points, 288-point k-mesh for the field's response in a reduced basis): 54 s on 16 vCPUs (AMD EPYC).", "Together these used 1.9 vCPU-hours."]}}